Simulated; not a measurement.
{"step": "TiF2* + H* → TiF* + HF*", "face": "C49-TiSi₂(021)", "about": "Part of a network of reactions for the thermal atomic layer deposition of TiSi2 on itself. The slab was cut from the crystal at rev-vdW-DF2's lattice (a = 3.537, b = 13.585, c = 3.572 Å), and is 8.6 Å thick, with its lowest 56% of atoms held and Si outermost. In rev-vdW-DF2 it had the lowest surface energy, by only 0.1%, of 34 endings of 9 low-index faces that aren't polar, each in its smallest cell, at chemical potentials midway between those of the film's equilibria with its two neighbouring solids. In rev-vdW-DF2's tests of this slab with Cl, CO and an adatom, a finer k-mesh than the energies' moved an energy of adsorption by up to 0.010 eV (0.7%), a wider cell (where the site was the same) by 0.01 eV (0.8%), and more held layers by 0.04 eV (3.3%), where the percentages are of those energies' mean size. By rev-vdW-DF2's static energies this ending would take up more Si even at the film's Si-poor limit, so a lone fragment here binds to a face that would probably be partly covered. The solid TiSi2 of a cycle's reactions is the usual form, against which this one's static energy is -0.015 eV an atom in rev-vdW-DF2. The film is taken to be this form of the crystal, though it may grow in another, or be amorphous.", "method": "Plane-wave PAW DFT in our DFT code. rev-vdW-DF2 made the structures and vibrations, from starts that learned potentials proposed, and r²SCAN+rVV10, optB88-vdW and RPBE are single points on those structures. optB88-vdW is close kin to rev-vdW-DF2, so their agreement shows little, and RPBE has no dispersion, so it binds large fragments too weakly. A star marks what is adsorbed. Each fragment is alone in its cell on a clean face, where a film that grows is crowded and rough. Energies are electronic, with no zero-point energy unless they say so. The slab is Ti30Si60, with its lowest 50 atoms held, in a cell of 1.36 nm² by 25 Å, with a dipole correction. Its k-mesh is 2×2 shifted for structures and 3×3 for energies, which are extrapolated from a Gaussian smearing of 0.2 eV. Each energy had a search for lower electronic states. rev-vdW-DF2's also tested for a magnet, and the other methods have spin only where it found one. Wavenumbers are with the slab held still, so by the reduced mass the stretch of a bond to one of its atoms is too low, by up to about half where that atom is much the lighter. Reactants and products are each at their lowest found, and apart, from runs that aren't among those timed here. Atoms count as bonded within 1.22 times the sum of their covalent radii plus 0.1 Å, and hollows of different stacking aren't told apart.", "search": "The learned potential PET-MAD began 36 scans and 80 guesses with the bonds half made, and refined the lowest, which it also tried at 24 other places. Another learned potential climbed from 32 copies of the lowest tops. DFT tried 2 of the lowest paths, and a lower one may exist. Moves between sites and conformers are taken to be faster than the step. One calculator jumped between all these structures, which is the likely cause of any warning on its trajectory's energy.", "known_errors": ["Against 15 barriers of small molecules on Ru, Rh, Ir and NiAl, derived from measurements (three are those of functionals that match molecular beams, one of them RPBE), the mean absolute error was 0.41 eV (46% of the mean size) in rev-vdW-DF2, 0.50 (55%) in r²SCAN+rVV10, 0.35 (39%) in optB88-vdW and 0.16 (18%) in RPBE. On average rev-vdW-DF2 put the 7 from the gas 0.56 eV (77%) too low, the 5 splittings on the surface 0.29 eV (31%) too low and the 3 recombinations 0.28 eV (22%) too high. In rev-vdW-DF2, 29 differences between them of over 0.2 eV (0.87 on average) were 58% off, and 86% had the right sign. So rev-vdW-DF2 missed our pass mark (0.2 eV and 25%, with differences under 50% off and 85% right in sign). RPBE met it. Trends between faces are barely tested. No measured case had a halogen, a precursor or a large ligand, or was on Mo or a silicide.", "In all 26 whole reactions that were checked against tabulated enthalpies (of metal halides, carbonyls and RuO₄), all four methods put the way from the gaseous precursor to the film too far uphill, by a mean 1.6 to 1.9 eV a molecule (47% to 57% of the mean size). Their spread doesn't show this error, and how it's shared among the steps is unknown.", "A random 162 steps were searched again on PET-MAD alone, about three times as hard and from another seed. In rev-vdW-DF2 its top was over 0.1 eV lower (about 14% of a typical barrier) in 24, and that much higher in 11. Only 10 of the lower ones were converged saddles that lead to the products, and those were at most 0.5 eV lower.", "As a test of the program alone, VASP made r²SCAN+rVV10 single points on the same structures for 1099 steps of smaller fragments without spin. Its barriers differed from our DFT code's by a mean 0.004 eV (0.6% of their mean size), and by at most 0.03."], "outcome": "The top is a saddle that was converged on DFT's forces, with a negative curvature along its mode. DFT relaxations from its two sides gave the structures before and after it. Those could stop at 0.05 eV/Å, so either may be a shelf and no true minimum. It's the highest point of a path of several stages, not all of which DFT followed.", "top_above_the_reactants_eV": {"rev-vdW-DF2": 1.74, "r²SCAN+rVV10": 1.89, "optB88-vdW": 1.86, "RPBE": 1.61, "range": "0.28 eV, 16% of their mean size (0.15 eV without RPBE)"}, "reaction_energy_eV": {"rev-vdW-DF2": 1.49, "r²SCAN+rVV10": 1.67, "optB88-vdW": 1.59, "RPBE": 1.12, "range": "0.55 eV, 37% of their mean size (0.18 eV without RPBE)", "signs": "agree"}, "rates": {"about": "By transition-state theory, at kT/h over the highest in free energy of the top and the two sides, with no tunnelling, diffusion or count of equivalent paths. Where two fragments meet, a constant is per site, and is to be multiplied by both coverages. The adsorbate's atoms vibrate harmonically on a rigid slab, with imaginary modes and those under 50 cm⁻¹ raised to that, which understates the entropy of what is loosely bound.", "°C": [200, 300, 400], "forward": {"rev-vdW-DF2_zero_point_change_to_the_top_eV": -0.09, "rev-vdW-DF2_prefactor_over_the_top_at_300_°C_per_s": "2.1e+13", "log10_rate_constant_per_s": {"rev-vdW-DF2": [-4.4, -1.2, 1.0], "r²SCAN+rVV10": [-6.0, -2.5, -0.1], "optB88-vdW": [-5.6, -2.2, 0.1], "RPBE": [-3.0, -0.1, 2.0], "range": [3.0, 2.4, 2.1], "range_without_RPBE": [1.6, 1.3, 1.1]}}, "backward": {"rev-vdW-DF2_zero_point_change_to_the_top_eV": -0.13, "rev-vdW-DF2_prefactor_over_the_top_at_300_°C_per_s": "4.5e+11", "log10_rate_constant_per_s": {"rev-vdW-DF2": [10.3, 10.5, 10.7], "r²SCAN+rVV10": [10.7, 10.9, 11.0], "optB88-vdW": [10.2, 10.5, 10.6], "RPBE": [7.8, 8.5, 8.9], "range": [2.9, 2.4, 2.1], "range_without_RPBE": [0.5, 0.4, 0.4]}}}, "in_rev-vdW-DF2": {"apart": {"TiF2*": "Ti to 3 Si and 3 Ti; F to 1 Ti", "H*": "H to 1 Si", "TiF*": "Ti to 4 Si and 2 Ti", "HF*": "no bond to the slab"}, "along_the_path": {"before": {"eV_against_the_top_on_the_structures_mesh": -1.45, "parting_Ti1–F3_Å": 1.94, "forming_F3–H4_Å": 2.48, "bonded": "Ti to 3 Si and 3 Ti; F to 1 Ti; H to 1 Si and 1 Ti"}, "top": {"eV_against_the_top_on_the_structures_mesh": 0.0, "parting_Ti1–F3_Å": 2.25, "forming_F3–H4_Å": 1.13, "bonded": "Ti to 4 Si and 2 Ti; F to 1 Ti; H to 1 Si"}, "after": {"eV_against_the_top_on_the_structures_mesh": -0.18, "parting_Ti1–F3_Å": 2.54, "forming_F3–H4_Å": 0.96, "bonded": "Ti to 4 Si and 2 Ti"}}, "at_the_top": {"bonds_to_the_slab_Å": {"Ti1–Si(s)": [2.52, 2.55, 2.74, 3.09], "Ti1–Ti(s)": [2.88, 2.98], "F3–Ti(s)": [2.49], "H4–Si(s)": [1.88]}, "own_bonds_Å": {"Ti1–F2": 1.79, "Ti1–F3": 2.25, "F3–H4": 1.13}, "bader_charge_e": 0.49, "bader_charges_e": {"Ti1": 1.49, "F2": -0.63, "F3": -0.73, "H4": 0.35}, "work_function_eV": {"clean": 4.95, "with_it": 5.25}, "d_band_centre_of_the_bonded_atoms_when_clean_eV": 1.01, "largest_move_of_a_slab_atom_Å": 0.25, "wavenumbers_cm-1": "508i 44 93 130 156 163 210 279 497 576 684 992", "structure_Å": "Ti1 0.00 0.00 0.81; F2 -0.27 0.20 2.56; F3 2.12 -0.48 1.40; H4 3.17 -0.45 0.97; Si(s) -0.38 -0.30 -1.89; Ti(s) 2.19 -0.10 -1.06; Ti(s) -0.54 2.25 -1.07; Si(s) 0.37 -2.22 -0.32; Si(s) -2.29 0.29 -0.28; Si(s) 1.85 2.35 0.01; Si(s) 4.69 0.08 0.01"}}, "doubts": ["Some of these results are doubtful; see the notes after them."], "notes_on_the_results": {"doubts": ["TiF2* moves an atom of the slab by 1.24 Å, so it doesn't simply lie on the face as that was cut."]}, "run_times": ["a search for a fragment's poses with the learned potential PET-MAD (93 atoms): 477 s on 16 vCPUs (AMD EPYC).", "a search for a step's saddles with the learned potential PET-MAD (94 atoms): 6,559 s on 16 vCPUs (Intel Xeon).", "rev-vdW-DF2 search for a saddle and its ends in our DFT code, with the learned potential PET-MAD choosing the steps, 2 runs (94 atoms): 613 to 2,308 s each on 16 vCPUs (AMD EPYC).", "rev-vdW-DF2 relaxation of a slab in our DFT code (90 atoms): 52 s on 16 vCPUs (Intel Xeon).", "rev-vdW-DF2 single point on a slab in our DFT code, with a search for lower electronic states, 3 runs (90 to 94 atoms): 31 to 283 s each on 16 vCPUs (AMD EPYC, Intel Xeon).", "r²SCAN+rVV10 single point on a slab in our DFT code, with a search for lower electronic states, 2 runs (90 to 94 atoms): 117 to 119 s each on 16 vCPUs (AMD EPYC).", "optB88-vdW single point on a slab in our DFT code, with a search for lower electronic states, 2 runs (90 to 94 atoms): 33 to 79 s each on 16 vCPUs (AMD EPYC, Intel Xeon).", "RPBE single point on a slab in our DFT code, with a search for lower electronic states, 2 runs (90 to 94 atoms): 31 to 44 s each on 16 vCPUs (AMD EPYC).", "searches for saddles and their ends with a learned potential, and not DFT (94 atoms): 27 s on one shared H100.", "rev-vdW-DF2 force constants of an adsorbate by finite differences in our DFT code (94 atoms): 507 s on 16 vCPUs (AMD EPYC)."]}